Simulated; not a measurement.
{"reaction": "[Y(NEtMe)3]2 → 2 Y(NEtMe)3", "what": "Splitting the dimer of tris(ethylmethylamido)yttrium, in the gas", "ligands": {"NEtMe": "ethylmethylamido"}, "about": "Each species is calculated as one uncharged molecule in vacuum, in its lowest form found, whatever its form in a real solid, liquid or vapour. Molecules are chosen to fill series, and some have never been made.", "series": ["Splitting the dimer of M(NEtMe)3, in the gas", "Splitting the dimer of YZ3, in the gas"], "method": {"program": "The DFT code, in Gaussian basis sets, with all electrons and scalar relativity (X2C).", "structures": "Shapes, conformers and spins were searched with the learned potential OrbMol-v2. The lowest few of each spin were then relaxed in PBE0-D3(BJ), which also gave the harmonic vibrations. That used x2c-TZVPPall on C and H, and the energies' basis on other atoms.", "energies": "Single points on those structures, each with a search for lower electronic states, in x2c-TZVPPall (quadruple zeta from K on) with added diffuse functions, and with no counterpoise correction. Open shells are unrestricted, and so is a singlet where that lowers it. Each species has the spin that is lowest in ωB97M-V, which is the main method. ωB97M(2) is a double hybrid.", "thermal_terms": "An ideal gas at 1 bar, of rigid rotors with PBE0-D3(BJ)'s unscaled harmonic vibrations. The entropy of modes under about 100 cm⁻¹ is damped by Grimme's formula. Only one conformer counts, so entropies and free energies of floppy molecules are rough. All the methods share these terms, and the spin–orbit shift.", "charges_and_bond_orders": "Intrinsic charges and spin populations come from the DFT code's own form of intrinsic atomic orbitals, and bond orders are Wiberg–Mayer indices in similar orbitals.", "spin_orbit_coupling": "Its shift is that of self-consistent two-component PBE0, in a triple-zeta basis with spin–orbit core potentials on heavy atoms. A light degenerate radical has its first-order lowering instead, and a free F, Cl or Br atom has its hydride's shift plus that lowering (an atom's from the DFT code's built-in PBE atom)."}, "check_against_measurements": "This reaction counts as unchecked, as the check had too few cases like it. On 20 measured enthalpies of splitting dimers (halides of Li, Na, K, Al, Ga, In, Sn and Fe, and Al2Me6), ωB97M-V is off by a mean of 5 kJ/mol (3.1%), and passes the marks that were set beforehand.", "check_of_the_search": "Of 139 random reactions that were searched again, with 2.5 times the effort and other random starts, 0 of 263 species and 2 of 32 saddles came out over 4 kJ/mol lower. The largest fall in a barrier was 41 kJ/mol (13%). The reaction enthalpies moved by a mean of 0.1 kJ/mol (0.04%). That leaves out 1 whose repeat hadn't ended.", "products_less_reactants": {"enthalpy_at_298_K_kJ_per_mol": {"ωB97M-V": 248.0, "PBE0-D3(BJ)": 241.0, "r²SCAN-D4": 224.9, "ωB97M(2)": 246.4}, "agreement": "The 4 values agree on its sign. They span 23 kJ/mol, or 9% of ωB97M-V's.", "its_parts_kJ_per_mol": {"ωB97M-V electronic energy": 256.5, "spin–orbit shift": 0.0, "PBE0-D3(BJ) zero-point energy": -6.6, "heating to 298 K": -2.0}, "PBE0-D3(BJ)_entropy_at_298_K_J_per_mol_K": 195, "ωB97M-V_Gibbs_energy_at_1_bar_kJ_per_mol": {"298 K": 190, "500 K": 148, "700 K": 106}, "D3(BJ)_dispersion's_part_of_PBE0's_value_kJ_per_mol": 61.2}, "ceilings_on_the_rate": {"method": "A rough ceiling, as no path was searched: the equilibrium constant, times the rate at which the two products would rejoin if every collision of hard spheres 5 Å across did so, and at most kT/h. A barrier to rejoining, a change of spin or the need to line up makes the real rate lower, perhaps by powers of ten. It's the forward rate alone, in the high-pressure limit, so a small molecule at a reactor's pressure can be far slower, and a surface far faster. The rates aren't checked against measurements, and an error of 10 kJ/mol changes one 8-fold at 300 °C. The methods share their entropies, whose error can be tenfold too, and isn't in the spread.", "200 °C": {"log10_of_the_rate_per_s": {"ωB97M-V": -7.7, "PBE0-D3(BJ)": -6.9, "r²SCAN-D4": -5.2, "ωB97M(2)": -7.5}, "spread_across_methods_in_powers_of_ten": 2.5, "in_ωB97M-V": {"set_by": "the products' parting", "ΔH_kJ_per_mol": 245, "log10_of_the_prefactor_of_exp(−ΔH/RT)_per_s": 19.3}}, "300 °C": {"log10_of_the_rate_per_s": {"ωB97M-V": -2.9, "PBE0-D3(BJ)": -2.3, "r²SCAN-D4": -0.8, "ωB97M(2)": -2.8}, "spread_across_methods_in_powers_of_ten": 2.1, "in_ωB97M-V": {"set_by": "the products' parting", "ΔH_kJ_per_mol": 243, "log10_of_the_prefactor_of_exp(−ΔH/RT)_per_s": 19.3}}, "400 °C": {"log10_of_the_rate_per_s": {"ωB97M-V": 0.5, "PBE0-D3(BJ)": 1.0, "r²SCAN-D4": 2.3, "ωB97M(2)": 0.6}, "spread_across_methods_in_powers_of_ten": 1.8, "in_ωB97M-V": {"set_by": "the products' parting", "ΔH_kJ_per_mol": 242, "log10_of_the_prefactor_of_exp(−ΔH/RT)_per_s": 19.2}}}, "species": [{"species": "[Y(NEtMe)3]2", "name": "tris(ethylmethylamido)yttrium dimer", "formula": "C18H48N6Y2", "spin": "singlet", "starts_relaxed": {"by the learned potential": 128, "by DFT, until clearly higher": 3}, "in_PBE0-D3(BJ)": {"bonds_to_the_centre": [{"ligand": "NEtMe", "count": 1, "binds": "bridging", "distances_Å": {"Y–N": [2.365, 2.378]}, "sum_of_those_bonds'_orders": 0.95, "ligand's_intrinsic_charge_e": -0.37}, {"ligand": "NEtMe", "count": 3, "distances_Å": {"Y–N": 2.175}, "bond_order": 0.84, "relaxed_force_constant_N_per_m": 197, "ligand's_intrinsic_charge_e": -0.42}, {"ligand": "NEtMe", "count": 1, "distances_Å": {"Y–N": 2.146}, "bond_order": 0.88, "relaxed_force_constant_N_per_m": 222, "ligand's_intrinsic_charge_e": -0.4}, {"ligand": "NEtMe", "count": 1, "binds": "bridging", "distances_Å": {"Y–N": [2.365, 2.398]}, "sum_of_those_bonds'_orders": 0.93, "ligand's_intrinsic_charge_e": -0.39}], "angles_degrees": {"N–Y–N": [83, 109, 112, 114, 115, 120]}, "distance_between_the_centres_Å": 3.519, "bond_order_between_the_centres": 0.03, "centre's_charge_e": {"intrinsic": 1.21, "Bader": 2.09}, "dipole_moment_D": 0.28, "highest_filled_level_eV": -5.16, "orbital_gap_eV": 4.72, "zero_point_energy_kJ_per_mol": 1720.2, "entropy_at_298_K_J_per_mol_K": 1002, "strongest_harmonic_infrared_bands_[cm⁻¹,km/mol]": [[2911, 278], [2920, 359], [2929, 862], [2964, 253], [3125, 189]], "atoms_Å": "Y 0.000 0.000 0.000; C 2.040 -1.498 2.445; C 1.230 -2.529 1.669; N -0.069 -2.054 1.196; C -1.016 -1.942 2.304; H 1.505 -1.142 3.327; H 2.283 -0.637 1.812; H 2.986 -1.924 2.784; H 1.102 -3.425 2.297; H 1.823 -2.847 0.806; H -1.187 -2.906 2.803; H -0.702 -1.235 3.081; H -1.994 -1.601 1.947; C -1.035 2.953 -0.990; C -1.094 2.993 0.524; N -0.697 1.740 1.103; C -0.730 1.802 2.538; H -1.727 2.206 -1.390; H -1.313 3.912 -1.429; H -0.027 2.716 -1.345; H -0.449 3.814 0.884; H -2.118 3.271 0.833; H -0.098 2.614 2.937; H -1.744 1.967 2.940; H -0.362 0.873 2.987; C 3.658 -1.476 -1.249; C 2.314 -0.903 -1.683; N 1.886 0.283 -0.984; C 2.733 1.419 -1.218; H 3.667 -1.676 -0.176; H 3.871 -2.408 -1.777; H 4.470 -0.780 -1.464; H 2.344 -0.733 -2.775; H 1.553 -1.696 -1.548; H 3.750 1.299 -0.817; H 2.313 2.308 -0.740; H 2.842 1.642 -2.293; Y -1.131 -3.292 -0.517; C -0.866 0.201 -3.508; C -1.170 -1.163 -2.906; N -1.493 -1.160 -1.476; C -2.848 -0.667 -1.249; H 0.010 0.649 -3.030; H -1.706 0.889 -3.405; H -0.649 0.106 -4.574; H -0.306 -1.816 -3.065; H -1.999 -1.616 -3.471; H -2.990 0.385 -1.531; H -3.597 -1.241 -1.815; H -3.119 -0.741 -0.190; C -1.271 -5.775 1.301; C -2.739 -5.461 1.065; N -2.906 -4.269 0.280; C -4.292 -3.986 0.045; H -0.776 -4.968 1.856; H -1.143 -6.683 1.891; H -0.737 -5.929 0.354; H -3.211 -6.335 0.578; H -3.243 -5.366 2.044; H -4.811 -4.806 -0.482; H -4.855 -3.813 0.978; H -4.415 -3.088 -0.569; C -1.880 -4.961 -3.128; C -0.391 -5.201 -2.950; N 0.148 -4.459 -1.843; C 1.555 -4.703 -1.702; H -2.085 -3.906 -3.345; H -2.279 -5.538 -3.962; H -2.441 -5.246 -2.231; H -0.220 -6.286 -2.825; H 0.127 -4.933 -3.889; H 1.789 -5.770 -1.547; H 1.973 -4.162 -0.846; H 2.131 -4.383 -2.587"}}, {"species": "Y(NEtMe)3", "name": "tris(ethylmethylamido)yttrium", "formula": "C9H24N3Y", "spin": "singlet", "starts_relaxed": {"by the learned potential": 48, "by DFT, until clearly higher": 2}, "in_PBE0-D3(BJ)": {"bonds_to_the_centre": [{"ligand": "NEtMe", "count": 3, "distances_Å": {"Y–N": 2.161}, "bond_order": 0.87, "relaxed_force_constant_N_per_m": 210, "ligand's_intrinsic_charge_e": -0.4}], "angles_degrees": {"N–Y–N": [112]}, "centre's_charge_e": {"intrinsic": 1.2, "Bader": 2.07}, "dipole_moment_D": 3.08, "highest_filled_level_eV": -5.25, "orbital_gap_eV": 4.15, "zero_point_energy_kJ_per_mol": 856.8, "entropy_at_298_K_J_per_mol_K": 599, "strongest_harmonic_infrared_bands_[cm⁻¹,km/mol]": [[1199, 225], [1245, 234], [2922, 294], [2935, 890], [2968, 175]], "atoms_Å": "Y 0.000 0.000 0.000; C -1.559 0.785 -2.575; C -1.970 -0.661 -2.344; N -1.229 -1.251 -1.264; C -1.487 -2.659 -1.143; H -1.733 1.406 -1.688; H -0.498 0.846 -2.854; H -2.122 1.239 -3.391; H -1.813 -1.223 -3.281; H -3.059 -0.696 -2.160; H -0.901 -3.092 -0.326; H -1.232 -3.214 -2.062; H -2.546 -2.878 -0.930; C 2.320 -1.980 -0.620; C 2.130 -2.121 0.881; N 1.181 -1.166 1.383; C 1.115 -1.178 2.819; H 1.383 -2.140 -1.168; H 3.038 -2.703 -1.007; H 2.714 -0.985 -0.869; H 1.824 -3.159 1.105; H 3.111 -1.993 1.372; H 2.088 -0.952 3.286; H 0.397 -0.435 3.179; H 0.795 -2.154 3.219; C 1.011 2.508 1.551; C -0.492 2.535 1.779; N -1.158 1.517 1.013; C -2.588 1.638 1.090; H 1.522 3.277 2.132; H 1.452 1.547 1.843; H 1.247 2.704 0.496; H -0.689 2.429 2.861; H -0.869 3.537 1.509; H -2.967 1.533 2.120; H -2.947 2.615 0.723; H -3.075 0.864 0.490"}}], "notes_on_the_results": {"remarks": ["The dimer is bridged by 2 NEtMe."]}, "run_times": ["search over shapes, conformers and spins, with the learned potential OrbMol-v2, 2 runs (37 to 74 atoms): 401 to 4,482 s each on 4 vCPUs (AMD EPYC).", "PBE0-D3(BJ) relaxations and vibrations, in the DFT code (74 atoms): 222 s on one H200.", "single points in four functionals, with PBE0's charges and bond orders, in the DFT code (74 atoms): 59 s on one H200.", "PBE0-D3(BJ) relaxations and vibrations, in the DFT code (37 atoms): 690 s on 16 vCPUs (AMD EPYC).", "single points in four functionals, with PBE0's charges and bond orders, in the DFT code (37 atoms): 291 s on 16 vCPUs (AMD EPYC).", "PBE0 single points without and with spin–orbit coupling, in the DFT code (74 atoms): 82 s on 32 vCPUs (Intel Xeon).", "PBE0 single points without and with spin–orbit coupling, in the DFT code (37 atoms): 43 s on 16 vCPUs (AMD EPYC)."]}